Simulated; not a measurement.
{"formula": "Li2O", "space_group": "Fm-3m", "property": "point defect", "of": {"defect": "Cu on Li's site"}, "method": {"name": "r²SCAN supercell at one k-point, searched from several starting structures in PBEsol, relaxed in VASP, given its energies by single points in our DFT code, corrected for its size, and set against HSE06's band edges", "program": "VASP 6.6.1 for the supercells' structures, with our DFT code for their energies, our DFT code for the band edges and the permittivity, and pydefect 0.10.1 for the correction", "known_error": "This sort of defect wasn't checked systematically, but donors' levels deeper than 0.1 eV were 0.4 eV from measured ones on average, and anion vacancies' 0.6 eV; formation energies were 0.5 eV off for Schottky and Frenkel pairs, nearly all in halides, and a like calculation of neutral oxygen vacancies was 0.8 eV off. All those tests but the oxygen vacancies' had VASP's energies for the supercells, and not our DFT code's. The cells weren't relaxed again in our DFT code, which would usually change the energies only slightly. A capture's relaxation and emission peak are more sensitive to that."}, "notes": ["The remaining notes are on the crystal's structure and ground state.", "The gap in r²SCAN is typically 20 to 30% too narrow, by our tests."], "caution": "Some of these results are doubtful; see the notes after them.", "structure": {"cell": {"a": 4.573}, "sites": [["Li", "8c", 0.25, 0.25, 0.25], ["O", "4a", 0, 0, 0]], "relaxed_in": "r²SCAN", "starting_structure": "a measured one from the Crystallography Open Database"}, "values": {"host_band_gap_eV": 6.66, "stable_charges": [2, 1, 0, -1], "transition_levels": [{"charges": "+2/+1", "above_valence_band_eV": 0.28, "below_conduction_band_eV": 6.37}, {"charges": "+1/0", "above_valence_band_eV": 1.89, "below_conduction_band_eV": 4.77}, {"charges": "0/-1", "above_valence_band_eV": 6.62, "below_conduction_band_eV": 0.03}], "formation_energy_with_fermi_level_at_valence_band_top_eV": {"+2": -0.94, "+1": -0.66, "0": 1.23, "-1": 7.85, "-2": 15.03}, "formation_energy_with_fermi_level_in_mid_gap_eV": 1.23, "growth_for_these_energies": {"favours_the_defect": "most", "chemical_potentials_from_elements_at_0_K_eV": {"Cu": -0.04, "Li": -2.08}, "in_equilibrium_with": ["solid LiCuO from the Materials Project"]}, "unpaired_electrons": {"+2": 2, "+1": 1, "0": 0, "-1": 1}, "capture_of_a_carrier": {"charge_before": 1, "captures": "electron", "zero_phonon_line_eV": 4.77, "relaxation_energy_eV": 1.11, "mean_phonon_energy_meV": 79, "huang_rhys_factor": 14.0, "classical_barrier_to_nonradiative_capture_eV": 3.01, "emission_peak_if_radiative_eV": 3.66, "emission_width_at_300_K_eV": 0.73}}, "ground_state": {"method": "r²SCAN", "program": "our DFT code", "energy_above_hull_meV_per_atom": 0, "magnetic_order": "none"}, "notes_on_the_results": {"notes": ["Charges from +2 to −2 were calculated, in a supercell of 81 atoms whose images lie 9.7 Å apart. There, at one mean-value k-point, away from Γ, VASP relaxed 15 defect structures with PBEsol, and then, with r²SCAN, the best at each charge that the defect held. A relaxation stops, often at its first step in the second functional, once it is predicted to gain under 4 meV more in the first or 8 meV in the second, and that gain is counted. One that runs out of steps may have up to 50 meV left. The size correction (after Kumagai and Oba) uses a static permittivity of 7.0.", "Aligned by the mean electrostatic potential, HSE06's valence-band top lies 0.82 eV below r²SCAN's, and its conduction-band bottom 0.08 eV above r²SCAN's, whose gap is 5.76 eV with the supercell's settings. Unless it is said below, a deep level stays put while those edges move, so its depth changes by that edge's shift.", "The formation energies and levels are from single points in our DFT code with r²SCAN, at the same k-point, on the structures that VASP relaxed: the perfect cell's and the defect's at charges of +2, +1, 0, −1 and −2. The elements' energies are our DFT code's too, as the chemical potentials are. The structures, the spins, the orbitals that decide which states count and the relaxation that follows a capture are VASP's. So are r²SCAN's own gap and band edges above, and the energy by which the perfect crystal traps a carrier, which therefore compares only roughly with the energies here.", "At a charge of 0, it has 4 O at 2.06 Å and 6 Li at 2.32 Å, where Li had 4 O at 1.98 Å and 6 Li at 2.29 Å. At a charge of −1, with one unpaired electron and 73% of the atoms' spin on one Cu and four O, it has 4 O at 2.21 Å and 6 Li at 2.28 Å, where Li had 4 O at 1.98 Å and 6 Li at 2.29 Å. At a charge of +1, with one unpaired electron and 62% of the atoms' spin on one Cu, it has 4 O at 1.94 to 2.04 Å and 6 Li at 2.37 to 2.43 Å, where Li had 4 O at 1.98 Å and 6 Li at 2.29 Å. At a charge of +2, with two unpaired electrons and 43% of the atoms' spin on one Cu, it has 4 O at 1.92 Å and 6 Li at 2.38 to 2.46 Å, where Li had 4 O at 1.98 Å and 6 Li at 2.29 Å.", "At a charge of +1 the defect can capture an electron from the conduction-band bottom, which frees 4.77 eV. The atoms then move, by 1.1 amu^½ Å in mass-weighted distance, and give 1.11 eV to phonons, so the emission peaks at 3.66 eV. Of that relaxation, 0.51 eV is the correction for the cell's size, mostly for the ions' polarisation beyond it. The motion and its forces are only those within the cell. By the forces that set off that motion, the phonons' mean energy is 79 meV, and so the Huang–Rhys factor is 14. That makes the band 0.70 eV wide at half its height in the cold, and 0.73 eV at 300 K. The two states' parabolas cross 3.0 eV up, which is the classical barrier to capture without light. Any error in HSE06's gap passes into these energies. Stiff modes rule the phonons' mean energy, so the Huang–Rhys factor is a lower bound. In our tests in GaN, this method's emission peaks were 0.15 to 0.9 eV too low.", "Where Cu has a partly filled d or f shell, its levels are less sure, since r²SCAN misplaces such a shell. That near the valence-band top, and at so high a charge, (+2/+1) may not lie in the gap at all, given the error of the correction for the cell's size.", "O₂ is taken as no richer than at 1000 K and 1 bar, and all else is at 0 K. With the Fermi level less than 0.66 eV above the valence-band top its energy is below zero, so it would form until it had pushed the Fermi level back.", "At a charge of −2, where it isn't stable, the last carriers may be the band's own, which only so small a cell holds near the defect. The size correction reaches 1.5 eV, so the energy at a charge of +2 is less sure. The level (+2/+1) lies inside r²SCAN's own valence band, and would leave the gap if it moved with that edge to HSE06's. The level (0/−1) lies inside r²SCAN's own conduction band, and would leave the gap if it moved with that edge to HSE06's. The level (0/−1) lies so near the conduction-band bottom that the charge −1 may not be stable. By this method, the last hole at a charge of +2 is bound hardly more deeply, if at all, than one that traps itself in the perfect crystal, which gains 0.48 eV with its self-interaction avoided. So it may belong or pass to the host, and that charge may not be stable. Each charge's spin was chosen in PBEsol, at a k-point that splits degenerate levels, so a higher one may be the true one. An electron that might trap itself beside it wasn't sought. Only the nearest neighbours are listed, so longer bonds may be left out. HSE06 often makes so wide a gap too narrow, by a few tenths of an eV or, in the widest, by over 2 eV, so levels may lie further from one edge or both than is given, and one just inside the true gap may be missed. The edges' error also passes into the formation energies of charged states, and of those with a shallow or localised carrier."]}, "run_times": {"this_property": ["Our DFT code, r²SCAN single point, 7 runs: from 1 s (3 atoms, 7×7×7 k-mesh) to 95 s (81 atoms, 1 k-point, spin-polarised, charged cell) on 4 vCPUs, summing to 5.9 min.", "Our DFT code, HSE06 single point with band energies (3 atoms, 6×6×6 k-mesh, bands at 1 k-point): 3 s on 16 vCPUs (Intel Xeon).", "Our DFT code, r²SCAN single point with band energies (3 atoms, 9×9×9 k-mesh, bands at 4 k-points): 1 s on 4 vCPUs (AMD EPYC).", "Our DFT code, r²SCAN DFPT Γ-point phonons, permittivity and Born charges with their ground state (3 atoms, 7×7×7 k-mesh): 3 s on 4 vCPUs (AMD EPYC).", "pydefect, finite-size charge corrections, 19 runs: 2 to 3 s each on 4 vCPUs (Intel Xeon), summing to 45 s.", "Its runs, timed or not, include those on the perfect crystal, and any on an element, but not those behind its hull of competing phases."]}}